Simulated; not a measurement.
{"material": "amorphous Be₀.₅Zr₀.₅O₁.₀₉N₀.₂₇ on monolayer WS₂", "family": "amorphous insulators on monolayer channels", "design": {"channel": "WS2", "host": "Zr", "guest": "Be", "share": 0.5, "nitrogen": 0.2}, "what": "one periodic stack of amorphous Be₀.₅Zr₀.₅O₁.₀₉N₀.₂₇ and monolayer WS₂, with two interfaces", "formula": "Be28W12Zr28H8N16O64S24", "method": "A stack is periodic, with one perfect trigonal prismatic sheet of 12 formula units between the two faces of a film of the insulator. The film was melted and quenched alone by the learned potential PET-MAD, with every mass set to 25 u, and four hydrogens on each face, which extra anions balance (two H₂O in an oxide). Restraints kept it within 21 Å, the anions apart, and each hydrogen on an anion near its face. That potential, with D3's dispersion, laid the sheet on the film and set the stack's height. Then r²SCAN+rVV10 relaxed its atoms for up to about eight steps at Γ, and r²SCAN at one other k-point lined up the sheet and the film's middle by the potentials at their atoms. The insulator's edges are medians over 6 cells of the glass alone, which PET-MAD quenched and r²SCAN relaxed. They are from PBE0 with 1/ε∞ of exact exchange, in one snapshot of PET-MAD's zero-point and 300 K vibrations. The sheet is cut from the 2H crystal, as r²SCAN+rVV10 relaxes that. Its edges are the free sheet's in HSE06, each moved as spin–orbit coupling moves r²SCAN's. The code is our DFT code, but for the crystal, the spin–orbit shifts and the glass's ε∞, which are VASP's.", "check_against_measurements": {"summary": "This method failed its check, against 20 barriers for holes by photoemission on MoS₂ and WS₂ of one or more layers. A change of insulator was 1.31 eV off (root mean square), where 0.5 was allowed and predicting no change gives 1.28. The values were 1.0 eV off, and the worst, one each of TiO₂ and ZnO, 2.5 eV. Three changes of channel on silica were 0.95 eV off, against 0.57. Six conduction edges by internal photoemission were from 0.4 eV too low to 1.4 eV too high. These figures are from before hydrogen was tethered to the anions in the melt. The channel's gap, which the barrier for electrons subtracts, is unchecked, as are the density, the permittivity and the bonds.", "properties": {}}, "caveats": ["The barriers rest on the dipoles of the film's faces, which the potential and the assumed amount of hydrogen set, and the standard errors leave that out. The potential feels no long-range field, and nothing keeps a film unpolarised. So a stack's barriers are for the film's middle, between faces whose own can differ by 2 eV. An insulator that is grown on a sheet may meet it quite differently, and its screening of the sheet's gap isn't included.", "A stack has a gap if r²SCAN gives it over 0.3 eV at its one k-point. The others are averaged in, and the mean is unsound if they are the majority.", "By our own rule, a cell is partly crystallised if its cations' strongest Bragg peak is over half a perfect crystal's. Glassy ones have 0.15 to 0.4 of it, and some lie between.", "The hybrid's gaps of these glasses can miss those of real films by about 2 eV either way. Silica's is 9.9 eV against a measured 8.9 (Afanas'ev and Stesmans, 2000).", "The quick quench leaves defects in some films, such as molecules of water, or silicon with under four anions."], "against_photoemission": "This very pair wasn't compared. In the check's ZrO₂ on monolayer WS₂, the barrier for holes is 0.57 eV below one group's measured value. Nitrogen moves the valence edge, and this design may miss by another amount.", "this_stack": {"electron_barrier_ev": 2.288, "hole_barrier_ev": 0.237, "r2scan_gap_at_one_k_point_ev": 1.666}, "mean_of_all_stacks": {"electron_barrier_ev": 1.713, "hole_barrier_ev": 0.813, "percent_with_a_gap": 100.0}, "partly_crystallised": false, "strongest_bragg_peak_of_the_cations": 0.141, "closest_pair_across_without_hydrogen": {"atoms": "S–Be", "angstrom": 2.82}, "hydrogens_on_no_anion": 0, "oxygens_with_two_or_more_hydrogens": 1, "quench_ps": 15.3, "structure_from_learned_potential": {"lattice_angstrom": [[10.97, 0.0, 0.0], [-5.485, 9.5, 0.0], [0.0, 0.0, 22.169]], "sites_fractional": [["W", 0.1362, 0.679, 0.081], ["S", 0.8024, 0.3466, 0.0111], ["S", 0.8013, 0.3459, 0.151], ["W", 0.3016, 0.0115, 0.081], ["S", 0.969, 0.6804, 0.0115], ["S", 0.9681, 0.6778, 0.1519], ["W", 0.1359, 0.1785, 0.0817], ["S", 0.8034, 0.8464, 0.0103], ["S", 0.7969, 0.8425, 0.1509], ["W", 0.3006, 0.5111, 0.0793], ["S", 0.9698, 0.1787, 0.011], ["S", 0.9686, 0.1788, 0.1515], ["W", 0.4686, 0.8474, 0.0792], ["S", 0.1339, 0.5117, 0.0096], ["S", 0.1364, 0.5124, 0.1511], ["W", 0.467, 0.344, 0.0799], ["S", 0.1343, 0.0113, 0.0111], ["S", 0.1356, 0.0118, 0.1524], ["W", 0.634, 0.6783, 0.0788], ["S", 0.3004, 0.3431, 0.0096], ["S", 0.3033, 0.348, 0.1516], ["W", 0.8017, 0.0125, 0.0808], ["S", 0.4681, 0.6792, 0.0085], ["S", 0.467, 0.6797, 0.1481], ["W", 0.6348, 0.1794, 0.0799], ["S", 0.301, 0.8459, 0.0094], ["S", 0.3035, 0.8457, 0.1513], ["W", 0.8019, 0.5126, 0.0804], ["S", 0.4674, 0.1775, 0.0097], ["S", 0.4693, 0.1795, 0.1511], ["W", 0.9684, 0.8456, 0.0821], ["S", 0.6334, 0.5109, 0.0094], ["S", 0.6342, 0.5114, 0.1488], ["W", 0.9697, 0.3462, 0.0813], ["S", 0.6371, 0.0137, 0.0092], ["S", 0.6351, 0.0149, 0.1495], ["O", 0.8693, 0.7709, 0.3297], ["Be", 0.105, 0.717, 0.7106], ["Be", 0.9031, 0.5874, 0.4596], ["O", 0.7644, 0.6002, 0.7076], ["O", 0.4431, 0.883, 0.3546], ["Be", 0.1769, 0.468, 0.6049], ["Be", 0.1698, 0.6259, 0.3083], ["O", 0.2664, 0.8711, 0.8158], ["Be", 0.989, 0.9319, 0.3172], ["O", 0.7712, 0.2023, 0.5239], ["O", 0.2317, 0.4964, 0.6753], ["O", 0.5796, 0.1056, 0.6919], ["O", 0.3731, 0.2236, 0.416], ["O", 0.9229, 0.9894, 0.2743], ["O", 0.9198, 0.916, 0.45], ["O", 0.7941, 0.5284, 0.3981], ["Zr", 0.6368, 0.0792, 0.321], ["N", 0.1207, 0.0083, 0.3614], ["Zr", 0.1751, 0.8393, 0.5976], ["Zr", 0.83, 0.6545, 0.6146], ["Zr", 0.409, 0.3301, 0.7942], ["Zr", 0.675, 0.2747, 0.8516], ["N", 0.0306, 0.6279, 0.7716], ["Be", 0.0322, 0.8977, 0.4176], ["O", 0.9573, 0.4056, 0.6922], ["O", 0.5648, 0.5088, 0.413], ["Be", 0.3396, 0.7724, 0.8006], ["O", 0.1169, 0.5459, 0.3741], ["O", 0.9839, 0.2489, 0.4163], ["O", 0.4565, 0.5908, 0.5194], ["O", 0.3172, 0.6407, 0.2877], ["O", 0.1682, 0.7792, 0.3103], ["N", 0.2365, 0.3466, 0.776], ["N", 0.0156, 0.7429, 0.425], ["N", 0.5933, 0.8991, 0.2676], ["O", 0.0021, 0.5186, 0.282], ["Zr", 0.5401, 0.8516, 0.4346], ["Be", 0.1591, 0.7955, 0.4647], ["Be", 0.4403, 0.7963, 0.2976], ["Be", 0.672, 0.7944, 0.6478], ["O", 0.7954, 0.1368, 0.6409], ["O", 0.6684, 0.6788, 0.601], ["N", 0.9961, 0.8577, 0.6053], ["Zr", 0.7102, 0.3696, 0.5274], ["N", 0.5579, 0.5397, 0.8238], ["Zr", 0.7542, 0.6968, 0.4291], ["O", 0.1706, 0.3158, 0.5924], ["Be", 0.2215, 0.5475, 0.4222], ["Zr", 0.2919, 0.9653, 0.3536], ["O", 0.5164, 0.0631, 0.8569], ["N", 0.2256, 0.1187, 0.6451], ["O", 0.2918, 0.4395, 0.3916], ["Zr", 0.0303, 0.9676, 0.6892], ["Zr", 0.4216, 0.1234, 0.4919], ["Zr", 0.993, 0.2784, 0.5122], ["O", 0.6827, 0.8154, 0.4938], ["O", 0.2192, 0.6301, 0.8418], ["Be", 0.9495, 0.9496, 0.8159], ["O", 0.0488, 0.6503, 0.6455], ["Zr", 0.146, 0.2027, 0.3939], ["O", 0.801, 0.4524, 0.6099], ["O", 0.0429, 0.1594, 0.7088], ["Zr", 0.2434, 0.3085, 0.6793], ["O", 0.0291, 0.4401, 0.5795], ["Be", 0.6723, 0.133, 0.4643], ["Zr", 0.9562, 0.6431, 0.3375], ["Be", 0.1251, 0.7207, 0.8322], ["N", 0.7072, 0.3623, 0.7673], ["O", 0.1678, 0.4837, 0.4879], ["O", 0.6913, 0.0561, 0.4057], ["Be", 0.856, 0.0434, 0.6218], ["O", 0.2246, 0.9973, 0.5331], ["O", 0.1755, 0.8804, 0.7005], ["Zr", 0.4304, 0.1547, 0.6681], ["O", 0.5794, 0.8394, 0.6016], ["O", 0.6482, 0.7811, 0.3759], ["Be", 0.3218, 0.6124, 0.5138], ["O", 0.8287, 0.2284, 0.8914], ["Be", 0.602, 0.4649, 0.8764], ["Zr", 0.7111, 0.8198, 0.2876], ["O", 0.2976, 0.9302, 0.4393], ["Zr", 0.6072, 0.0495, 0.5938], ["O", 0.5342, 0.9893, 0.4999], ["Be", 0.5915, 0.7193, 0.5512], ["Zr", 0.6107, 0.7249, 0.7879], ["O", 0.4289, 0.3441, 0.3029], ["Zr", 0.5885, 0.3396, 0.3743], ["O", 0.3507, 0.1088, 0.7754], ["O", 0.504, 0.826, 0.8171], ["O", 0.4758, 0.1291, 0.3201], ["O", 0.2908, 0.7135, 0.7344], ["O", 0.7268, 0.0971, 0.798], ["O", 0.7481, 0.3001, 0.3392], ["O", 0.1368, 0.7123, 0.524], ["N", 0.6153, 0.2423, 0.4478], ["O", 0.7908, 0.602, 0.5091], ["O", 0.5037, 0.3509, 0.5209], ["O", 0.5019, 0.3007, 0.8732], ["O", 0.8125, 0.8013, 0.8091], ["O", 0.5558, 0.7181, 0.7015], ["O", 0.3822, 0.9025, 0.6254], ["O", 0.8231, 0.9185, 0.6674], ["O", 0.0665, 0.9476, 0.7787], ["Be", 0.0665, 0.5441, 0.5209], ["N", 0.4714, 0.3511, 0.7012], ["Zr", 0.8464, 0.6101, 0.7989], ["O", 0.8425, 0.169, 0.2837], ["O", 0.0127, 0.7358, 0.8695], ["Be", 0.209, 0.9493, 0.7673], ["Zr", 0.3969, 0.4131, 0.474], ["Be", 0.0632, 0.2136, 0.7803], ["Be", 0.8422, 0.9405, 0.5023], ["Zr", 0.9542, 0.3442, 0.3384], ["N", 0.1781, 0.2308, 0.484], ["O", 0.5605, 0.6089, 0.2652], ["N", 0.764, 0.49, 0.8809], ["Be", 0.8769, 0.1675, 0.835], ["Zr", 0.3171, 0.4534, 0.3021], ["Be", 0.9696, 0.1487, 0.2711], ["Be", 0.9563, 0.4809, 0.6319], ["Be", 0.6471, 0.4386, 0.7167], ["Be", 0.5835, 0.9872, 0.8246], ["O", 0.9675, 0.0929, 0.83], ["Zr", 0.1248, 0.1032, 0.5598], ["O", 0.2916, 0.6255, 0.5818], ["N", 0.1166, 0.2882, 0.3], ["Zr", 0.3916, 0.7261, 0.6555], ["Be", 0.3818, 0.0268, 0.8252], ["O", 0.349, 0.694, 0.4478], ["N", 0.5239, 0.1782, 0.5815], ["N", 0.9185, 0.0653, 0.552], ["O", 0.9697, 0.3, 0.7893], ["Zr", 0.7859, 0.229, 0.7218], ["O", 0.736, 0.5043, 0.2817], ["O", 0.919, 0.4646, 0.4857], ["Zr", 0.1193, 0.4899, 0.7544], ["H", 0.7468, 0.4464, 0.2516], ["H", 0.6709, 0.5348, 0.2664], ["H", 0.5374, 0.6127, 0.2232], ["H", 0.3941, 0.2527, 0.2849], ["H", 0.2511, 0.6091, 0.8786], ["H", 0.8936, 0.2795, 0.9232], ["H", 0.8263, 0.534, 0.9172], ["H", 0.0036, 0.7423, 0.9122]]}, "structure_after_r2scan": {"lattice_angstrom": [[10.97, 0.0, 0.0], [-5.485, 9.5, 0.0], [0.0, 0.0, 22.169]], "sites_fractional": [["W", 0.1057, 0.6728, 0.0786], ["S", 0.7719, 0.3399, 0.0081], ["S", 0.7706, 0.3389, 0.1493], ["W", 0.2715, 0.0055, 0.0782], ["S", 0.9392, 0.6747, 0.0089], ["S", 0.9385, 0.6715, 0.15], ["W", 0.106, 0.1727, 0.0791], ["S", 0.7733, 0.841, 0.008], ["S", 0.7681, 0.8372, 0.1499], ["W", 0.2712, 0.5057, 0.0771], ["S", 0.9395, 0.1719, 0.0088], ["S", 0.9395, 0.1736, 0.1496], ["W", 0.4392, 0.8416, 0.0771], ["S", 0.1037, 0.5059, 0.007], ["S", 0.1063, 0.5061, 0.1491], ["W", 0.4376, 0.3388, 0.0768], ["S", 0.1039, 0.0052, 0.0081], ["S", 0.1068, 0.0063, 0.1501], ["W", 0.6046, 0.6726, 0.077], ["S", 0.27, 0.3379, 0.0065], ["S", 0.2741, 0.3416, 0.1489], ["W", 0.771, 0.0066, 0.079], ["S", 0.4381, 0.6735, 0.0061], ["S", 0.4376, 0.674, 0.1468], ["W", 0.6045, 0.1726, 0.0773], ["S", 0.2708, 0.8393, 0.0067], ["S", 0.273, 0.8399, 0.1491], ["W", 0.7719, 0.5064, 0.0781], ["S", 0.4369, 0.1709, 0.0066], ["S", 0.4384, 0.1734, 0.1485], ["W", 0.9383, 0.8396, 0.0798], ["S", 0.6052, 0.506, 0.0062], ["S", 0.6039, 0.5046, 0.1469], ["W", 0.9387, 0.3395, 0.0788], ["S", 0.607, 0.0072, 0.0063], ["S", 0.604, 0.0079, 0.1482], ["O", 0.8947, 0.7799, 0.2954], ["Be", 0.0824, 0.7055, 0.7088], ["Be", 0.9043, 0.5822, 0.4552], ["O", 0.7778, 0.6021, 0.7087], ["O", 0.4564, 0.8959, 0.3555], ["Be", 0.1824, 0.4733, 0.6039], ["Be", 0.1791, 0.6398, 0.3105], ["O", 0.2763, 0.8669, 0.8163], ["Be", 0.0026, 0.9431, 0.3041], ["O", 0.7826, 0.1999, 0.5241], ["O", 0.2426, 0.4989, 0.6728], ["O", 0.5951, 0.1105, 0.6917], ["O", 0.3735, 0.2063, 0.4153], ["O", 0.9255, 0.0077, 0.2727], ["O", 0.923, 0.9167, 0.4544], ["O", 0.7917, 0.5367, 0.395], ["Zr", 0.6488, 0.0945, 0.3224], ["N", 0.1188, 0.009, 0.3572], ["Zr", 0.1862, 0.8223, 0.5966], ["Zr", 0.8403, 0.6511, 0.6139], ["Zr", 0.4216, 0.3296, 0.7912], ["Zr", 0.6844, 0.275, 0.8509], ["N", 0.0383, 0.6222, 0.7717], ["Be", 0.027, 0.902, 0.4142], ["O", 0.9705, 0.4032, 0.6915], ["O", 0.5658, 0.5053, 0.4258], ["Be", 0.3544, 0.7675, 0.8074], ["O", 0.1576, 0.5428, 0.3699], ["O", 0.0024, 0.2528, 0.4185], ["O", 0.4537, 0.587, 0.5347], ["O", 0.3251, 0.6628, 0.2821], ["O", 0.174, 0.7859, 0.3167], ["N", 0.2492, 0.3443, 0.7727], ["N", 0.0017, 0.7436, 0.4226], ["N", 0.6061, 0.9121, 0.2673], ["O", 0.008, 0.528, 0.2878], ["Zr", 0.5565, 0.8586, 0.4329], ["Be", 0.1484, 0.7953, 0.4622], ["Be", 0.45, 0.8138, 0.2958], ["Be", 0.6858, 0.7953, 0.6513], ["O", 0.8087, 0.1386, 0.6422], ["O", 0.6833, 0.6842, 0.6033], ["N", 0.0098, 0.8541, 0.6052], ["Zr", 0.7151, 0.3625, 0.5285], ["N", 0.5689, 0.5377, 0.8218], ["Zr", 0.756, 0.692, 0.4401], ["O", 0.1834, 0.3226, 0.5887], ["Be", 0.2461, 0.5493, 0.4257], ["Zr", 0.3002, 0.9793, 0.3547], ["O", 0.5248, 0.0635, 0.8582], ["N", 0.2352, 0.1184, 0.6448], ["O", 0.311, 0.4429, 0.4001], ["Zr", 0.0429, 0.9668, 0.6892], ["Zr", 0.4274, 0.1163, 0.492], ["Zr", 0.0087, 0.2732, 0.5144], ["O", 0.6846, 0.8126, 0.4977], ["O", 0.2257, 0.6277, 0.8462], ["Be", 0.9587, 0.9505, 0.8151], ["O", 0.0409, 0.6397, 0.6446], ["Zr", 0.1685, 0.2098, 0.3914], ["O", 0.7997, 0.4406, 0.6124], ["O", 0.0535, 0.1601, 0.7064], ["Zr", 0.2563, 0.3102, 0.6762], ["O", 0.0314, 0.4372, 0.5773], ["Be", 0.6851, 0.1358, 0.4641], ["Zr", 0.9515, 0.6527, 0.3319], ["Be", 0.1348, 0.7167, 0.8314], ["N", 0.7187, 0.3643, 0.7674], ["O", 0.1816, 0.4873, 0.4902], ["O", 0.7091, 0.0636, 0.4051], ["Be", 0.8714, 0.0463, 0.6268], ["O", 0.2396, 0.9874, 0.5376], ["O", 0.1746, 0.8667, 0.7009], ["Zr", 0.4409, 0.1509, 0.6664], ["O", 0.589, 0.8402, 0.605], ["O", 0.6725, 0.7841, 0.3765], ["Be", 0.33, 0.6221, 0.5194], ["O", 0.8482, 0.2425, 0.8919], ["Be", 0.6104, 0.4636, 0.8752], ["Zr", 0.7199, 0.827, 0.2877], ["O", 0.291, 0.9245, 0.4384], ["Zr", 0.623, 0.0504, 0.5937], ["O", 0.5444, 0.9886, 0.498], ["Be", 0.5968, 0.7215, 0.5571], ["Zr", 0.6219, 0.726, 0.7904], ["O", 0.402, 0.3412, 0.3139], ["Zr", 0.5877, 0.3417, 0.3773], ["O", 0.3599, 0.1016, 0.7725], ["O", 0.519, 0.827, 0.825], ["O", 0.4858, 0.1415, 0.3175], ["O", 0.3179, 0.7034, 0.7424], ["O", 0.7377, 0.1012, 0.8008], ["O", 0.7557, 0.3107, 0.3445], ["O", 0.1271, 0.7042, 0.5186], ["N", 0.6214, 0.2411, 0.4488], ["O", 0.7955, 0.5932, 0.5131], ["O", 0.5022, 0.3391, 0.525], ["O", 0.5111, 0.2999, 0.8718], ["O", 0.8237, 0.7993, 0.8135], ["O", 0.5705, 0.7206, 0.7039], ["O", 0.3913, 0.9058, 0.6314], ["O", 0.836, 0.919, 0.6711], ["O", 0.0758, 0.9434, 0.7799], ["Be", 0.0664, 0.5378, 0.5167], ["N", 0.4825, 0.3488, 0.699], ["Zr", 0.8536, 0.6077, 0.7994], ["O", 0.8519, 0.1921, 0.2841], ["O", 0.0242, 0.7253, 0.8731], ["Be", 0.2169, 0.941, 0.7665], ["Zr", 0.3956, 0.4125, 0.4862], ["Be", 0.0748, 0.2146, 0.7781], ["Be", 0.8468, 0.9394, 0.5065], ["Zr", 0.9637, 0.3538, 0.3457], ["N", 0.1855, 0.2197, 0.4845], ["O", 0.5515, 0.6124, 0.2683], ["N", 0.7709, 0.4892, 0.8818], ["Be", 0.8913, 0.1732, 0.8351], ["Zr", 0.313, 0.475, 0.3115], ["Be", 0.9737, 0.1643, 0.2753], ["Be", 0.9561, 0.4704, 0.6312], ["Be", 0.6595, 0.4384, 0.7153], ["Be", 0.5967, 0.9887, 0.8289], ["O", 0.9784, 0.0943, 0.8291], ["Zr", 0.1314, 0.0893, 0.5594], ["O", 0.2859, 0.6461, 0.5845], ["N", 0.1216, 0.2996, 0.3025], ["Zr", 0.4032, 0.7285, 0.6598], ["Be", 0.392, 0.0241, 0.8236], ["O", 0.3725, 0.6963, 0.4514], ["N", 0.536, 0.1729, 0.5802], ["N", 0.9288, 0.0625, 0.5563], ["O", 0.9847, 0.3019, 0.7893], ["Zr", 0.7994, 0.23, 0.7223], ["O", 0.7, 0.4822, 0.2841], ["O", 0.923, 0.46, 0.4786], ["Zr", 0.1338, 0.4915, 0.7535], ["H", 0.7056, 0.4202, 0.2545], ["H", 0.6417, 0.5215, 0.2685], ["H", 0.5212, 0.6181, 0.2277], ["H", 0.3838, 0.2658, 0.2864], ["H", 0.2445, 0.6075, 0.8862], ["H", 0.9252, 0.3173, 0.9135], ["H", 0.8463, 0.547, 0.9128], ["H", 0.0439, 0.8183, 0.8844]]}, "definitions": "The barrier for holes is the channel's valence edge less the insulator's, and that for electrons is the insulator's conduction edge less the channel's. By our own rule, the glass's valence edge passes over one filled level for every 20 anions, which in oxides usually puts it 0.2 to 0.7 eV under the highest, and with nitrogen can put it further. Its conduction edge passes over up to as many empty levels that are spread over fewer than ten atoms.", "run_times": ["r²SCAN and HSE06 on the channel in our DFT code, 2 runs (3 to 12 atoms): 22 to 28 s each on 16 vCPUs (AMD EPYC, Intel Xeon).", "melt, quench and vibrations of the glass with PET-MAD, 6 runs (118 atoms): 1,727 to 2,788 s each on 4 vCPUs (AMD EPYC).", "r²SCAN relaxation of the glass in our DFT code, 6 runs (118 atoms): 115 to 285 s each on 16 vCPUs (AMD EPYC, Intel Xeon).", "levels of the glass in our DFT code, once with HSE06 and twice with dielectric-dependent PBE0, 6 runs (118 atoms): 166 to 316 s each on 16 vCPUs (AMD EPYC, Intel Xeon).", "melt and quench of the film with PET-MAD, 16 runs (144 atoms): 1,504 to 3,617 s each on 4 vCPUs (AMD EPYC, Intel Xeon).", "relaxation of the sheet on the film with PET-MAD and D3, 16 runs (180 atoms): 311 to 709 s each on 4 vCPUs (AMD EPYC, Intel Xeon).", "r²SCAN+rVV10 relaxation of the stack in our DFT code, 16 runs (180 atoms): 58 to 144 s each on 16 vCPUs (AMD EPYC, Intel Xeon)."]}